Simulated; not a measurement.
{"formula": "Ba2CaCr2F14", "space_group": "P2/c", "property": "orbital make-up of the electronic states", "method": {"name": "r²SCAN+U (U = 1 eV on Cr), with Löwdin's projections of the states", "program": "our DFT code", "known_error": "In our tests on eleven compounds of Cr to Ni, VASP's U, which acts on other orbitals than our DFT code's, gave the d states 1 to 9 points more of the valence edge, in one made the lowest empty state another band's, and moved the d states' centre up by up to 0.4 eV and the anion's p down by up to 0.6 in the five where those were compared, while another choice of orbitals often changes a share by 10 to 60% of itself."}, "notes": ["Our DFT code projects the states on free atoms' orbitals, made orthogonal by Löwdin's method, and our own script averages over energy, so counts and shares are approximate.", "A shell's centre is the mean energy of the middle 80% of its filled states, over all its element's atoms, and its marks are the means around their 10% and 90% points. Its count includes its share of the bonds, so a formally empty shell has one too.", "What a shell has below the lowest energy that is counted, as in the 2s bands of N, O and F, is left out, so its count can be short.", "Energies are from the valence-band top, and states are counted down to −12 eV, or −17 for Ba 5p. A shell may have gaps between its marks, so its centre is a mean and needn't be a level. Weight in a distant band can pull a mark far out, and the centre too.", "The U lowers the filled states of the shell that it acts on and raises the empty ones, so these figures depend on its size.", "The shares of the highest filled and the lowest empty state are means over any states that are degenerate with them. Those within 0.3 eV can differ, since a flatter band nearby can outweigh that state.", "The rest of the states lies in shells that aren't named, such as most elements' outer s, or in no orbital, as between the atoms. Most metals' empty p shells aren't projected on, so their neighbours' counts and shares take in part of that weight.", "The empty d shells of Ba and Ca are projected on for the shares, and not for the counts.", "The d shells of Ba and Ca are wide enough to take in part of the neighbours' states, so their weight in the filled states can be too high.", "These states are calculated without spin–orbit coupling, which would split Ba 5p.", "The remaining notes are on the crystal's structure and ground state.", "In our tests on five chlorides and bromides, the gap in r²SCAN with a U was up to 1.5 eV too narrow. We have tested no fluoride, whose gap may be several eV too narrow.", "r²SCAN+U can choose the wrong magnetic order, or give one to a crystal that really has none."], "caution": "The crystal's structure or ground state is in some doubt; see the notes after the results.", "structure": {"cell": {"a": 5.642, "b": 5.12, "c": 20.514, "beta": 105.79}, "sites": [["Ba", "4g", 0.1865, 0.2366, 0.4282], ["Ca", "2e", 0, 0.7684, 0.25], ["Cr", "4g", 0.3557, 0.1959, 0.616], ["F", "4g", 0.0677, 0.3052, 0.555], ["F", "4g", 0.1661, 0.0484, 0.6685], ["F", "4g", 0.1049, 0.4667, 0.3234], ["F", "4g", 0.3842, 0.4866, 0.6606], ["F", "4g", 0.3061, 0.1042, 0.0629], ["F", "4g", 0.3644, 0.0518, 0.8315], ["F", "4g", 0.5307, 0.3171, 0.556]], "relaxed_in": "r²SCAN+U (U = 1 eV on Cr)", "starting_structure": "a calculated one from the Materials Project"}, "values": {"filled_shells": {"Ba 5p": {"electrons_per_atom": 5.9, "centre_eV": -9.52, "lower_mark_eV": -9.6, "upper_mark_eV": -8.3}, "Cr 3d": {"electrons_per_atom": 3.7, "centre_eV": -3.42, "lower_mark_eV": -5.1, "upper_mark_eV": -0.2}, "F 2p": {"electrons_per_atom": 5.6, "centre_eV": -2.84, "lower_mark_eV": -4.7, "upper_mark_eV": -0.7}}, "shares_within_0.3_eV_of_the_valence_band_top_percent": {"F 2p": 59, "Cr 3d": 37, "Ba 5d": 1, "the rest": 3}, "shares_within_0.3_eV_of_the_conduction_band_bottom_percent": {"Cr 3d": 69, "F 2p": 27, "Ba 5d": 1, "the rest": 4}, "shares_of_the_highest_filled_state_percent": {"F 2p": 58, "Cr 3d": 39, "the rest": 2}, "shares_of_the_lowest_empty_state_percent": {"Cr 3d": 69, "F 2p": 26, "Ba 5d": 1, "the rest": 4}, "other_spins_edge_below_the_valence_band_top_eV": 0.29, "other_spins_edge_above_the_conduction_band_bottom_eV": 1.48, "top_and_bottom_have_opposite_spins": false}, "ground_state": {"method": "r²SCAN+U", "program": "our DFT code", "energy_above_hull_meV_per_atom": 83, "magnetic_order": "ferromagnetic", "kind_of_order_is_decided_in_this_method": false}, "notes_on_the_results": {"notes": ["The highest energy at which Ba 5p holds most of the states is −9.30 eV, and the next band begins 3.90 eV above that.", "The remaining notes are on the crystal's structure and ground state.", "The crystal's relaxation moved far from the starting structure.", "The magnetic order is undecided, since the lowest states are too close to rank with confidence.", "The electrons with a U may settle in several states, and this is the lowest that a search found in this cell."]}, "run_times": {"this_property": ["Our DFT code, r²SCAN+U single point with density of states, 2 runs (38 atoms, 75 k-points, 330-point k-mesh for the density of states, spin-polarised): 4.1 to 6.2 min each on 16 vCPUs (AMD EPYC).", "Of these, the runs added for the analysis of the shells (methods run: r²SCAN+U) used 66 vCPU-minutes.", "Of these, the runs added for the analysis of the band edges (methods run: r²SCAN+U) used 99 vCPU-minutes.", "A calculation may also rest on runs that weren't added for it."]}}